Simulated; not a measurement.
{"formula": "RbNa2As", "space_group": "Pmmn", "property": "spin–orbit splittings at the band edges", "method": {"name": "r²SCAN with spin–orbit coupling", "program": "dft", "known_error": "In our tests on 11 semiconductors with no atom heavier than tellurium, r²SCAN's split-off energies were typically 5% under the measured ones (in Carrier and Wei, arXiv:cond-mat/0403409), while its gaps are usually too narrow, and its spin splittings have had only one test against measurement (Sakano et al., arXiv:1205.3005)."}, "notes": ["The bands, and so the gap, were made self-consistent with spin–orbit coupling, with no atom moved.", "The crystal has an inversion, which with time reversal keeps every level twofold, so no band's spins are split.", "Coordinates of k are in the reciprocal axes of the conventional cell."], "caution": "The crystal's structure or ground state is in some doubt; see the notes after the results.", "structure": {"origin_choice": 2, "cell": {"a": 5.054, "b": 6.829, "c": 7.207}, "sites": [["Rb", "2a", 0.25, 0.25, 0.0735], ["Na", "4e", 0.25, 0.0294, 0.6123], ["As", "2b", 0.25, 0.75, 0.2953]], "relaxed_in": "r²SCAN+rVV10", "starting_structure": "a calculated one from the Alexandria database"}, "values": {"r²SCAN_gap_without_the_coupling_eV": 0.5, "r²SCAN_gap_with_the_coupling_eV": 0.48, "valence_top_at": "zone-boundary point k = (0, 0, 0.5)", "conduction_bottom_at": "Γ", "valence_spin_splitting_meV": 0, "valence_spin_splitting_coefficient_α_eV_Å": 0, "conduction_spin_splitting_meV": 0, "conduction_spin_splitting_coefficient_α_eV_Å": 0}, "ground_state": {"method": "r²SCAN+rVV10", "program": "dft", "energy_above_hull_meV_per_atom": 13, "magnetic_order": "none"}, "notes_on_the_results": {"notes": ["Without the coupling, neither edge is a threefold level that lies clear of the other bands, so no split-off energy is given.", "The remaining notes are on the crystal's structure and ground state.", "Learned potentials relaxed some other structures of this formula and put them higher, and DFT didn't calculate them, so one may still be lower.", "In r²SCAN+rVV10, a gap as narrow as this crystal's is often half the real one, or less."]}, "run_times": {"this_property": ["r²SCAN single point, 2 runs (8 atoms): 3 s (48 k-points) and 13 s (160 k-points) on 4 vCPUs.", "r²SCAN single point with band energies (8 atoms, 96 k-points, bands at 116 k-points): 12 s on 16 vCPUs (Intel Xeon).", "r²SCAN single point with band energies (8 atoms, 96 k-points, bands at 15 k-points): 9 s on 4 vCPUs (Intel Xeon).", "r²SCAN+SOC single point with band energies (8 atoms, 72 k-points, with a search for the band edges over many further k-points): 6 s on 16 vCPUs (AMD EPYC).", "Together these used 6.5 vCPU-minutes."]}}